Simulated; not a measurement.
{"formula": "K3NaBe2H8", "space_group": "P-3m1", "property": "spin–orbit splittings at the band edges", "method": {"name": "r²SCAN with spin–orbit coupling", "program": "dft", "known_error": "In our tests on 11 semiconductors with no atom heavier than tellurium, r²SCAN's split-off energies were typically 5% under the measured ones (in Carrier and Wei, arXiv:cond-mat/0403409), while its gaps are usually too narrow, and its spin splittings have had only one test against measurement (Sakano et al., arXiv:1205.3005)."}, "notes": ["The bands, and so the gap, were made self-consistent with spin–orbit coupling, with no atom moved.", "The crystal has an inversion, which with time reversal keeps every level twofold, so no band's spins are split.", "The remaining notes are on the crystal's structure and ground state.", "The gap in r²SCAN is typically 20 to 30% too narrow, by our tests."], "structure": {"cell": {"a": 5.501, "c": 7.273}, "sites": [["K", "1a", 0, 0, 0], ["K", "2d", "1/3", "2/3", 0.3102], ["Na", "1b", 0, 0, 0.5], ["Be", "2d", "1/3", "2/3", 0.7544], ["H", "2d", "1/3", "2/3", 0.9504], ["H", "6i", 0.1902, 0.8098, 0.6822]], "relaxed_in": "r²SCAN", "starting_structure": "a calculated one, made by putting other elements into a structure from the Materials Project or the Crystallography Open Database and relaxing it with the learned potential PET-OMat"}, "values": {"r²SCAN_gap_without_the_coupling_eV": 4.97, "r²SCAN_gap_with_the_coupling_eV": 4.97, "valence_top_at": "Γ", "conduction_bottom_at": "K", "valence_spin_splitting_meV": 0, "valence_spin_splitting_coefficient_α_eV_Å": 0, "conduction_spin_splitting_meV": 0, "conduction_spin_splitting_coefficient_α_eV_Å": 0}, "ground_state": {"method": "r²SCAN", "program": "dft", "energy_above_hull_meV_per_atom": 11, "magnetic_order": "none"}, "notes_on_the_results": {"notes": ["Without the coupling, neither edge is a threefold level that lies clear of the other bands, so no split-off energy is given."]}, "run_times": {"this_property": ["r²SCAN+SOC single point with band energies (14 atoms, 4×4×4 k-mesh, with a search for the band edges over many further k-points): 6 s on 16 vCPUs (Intel Xeon)."]}}